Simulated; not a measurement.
{"formula": "La3ZnAlS7", "space_group": "P6_3", "property": "Pockels effect", "method": {"name": "r²SCAN perturbation theory for χ⁽²⁾, the Raman tensors, the Born charges and the vibrations at Γ, in a clamped cell at 0 K and at low optical frequency", "program": "The DFT code, with our own scripts for combining those by Veithen, Gonze and Ghosez's formula", "known_error": "In our tests on ten bulk crystals with gaps over 1.5 eV in r²SCAN, a main entry was typically 16% from the measured one and 0.6 to 1.3 times it, but three or four times off against films of AlN and GaN, and other entries were rougher."}, "notes": ["r is in Voigt's notation, with x along a and z along c. Symmetry gives the entries that aren't listed, and all change sign in the inverted crystal.", "Each largest value is over all polarisations of the light and directions of the field. The field's sense, which isn't given, is the one that makes r positive, and its parts' signs follow that.", "A field E changes the refractive index n by −n³rE/2.", "The remaining notes are on the crystal's structure and ground state.", "The gap in r²SCAN is typically 20 to 30% too narrow, by our tests."], "caution": "The crystal's structure or ground state is in some doubt; see the notes after the results.", "values": {"largest_r_pm_per_V": 0.8, "largest_n3r_pm_per_V": 11.2, "largest_n3r_over_the_permittivity_along_the_field_pm_per_V": 0.69, "of_the_largest_r": {"light_polarised": "along c", "field": "along c", "electrons_part_pm_per_V": -0.14, "ions_part_pm_per_V": 0.94, "clamped_permittivity_along_the_field": 16.4, "vibrations_that_give_most": [{"frequency_cm-1": 151, "part_pm_per_V": 0.78, "kinetic_energy": "53% on S and 40% on La"}, {"frequency_cm-1": 44, "part_pm_per_V": 0.61, "kinetic_energy": "54% on Zn, 33% on La and 12% on S"}, {"frequency_cm-1": 133, "part_pm_per_V": -0.53, "kinetic_energy": "84% on S"}]}, "r_pm_per_V": {"r33": 0.8, "r13": -0.69, "r51": 0.33, "r41": -0.16}, "electrons_parts_pm_per_V": {"r33": -0.14, "r13": 0.28, "r51": 0.31, "r41": 0.0}, "ions_parts_pm_per_V": {"r33": 0.94, "r13": -0.97, "r51": 0.03, "r41": -0.16}, "refractive_indices_for_light_polarised": {"across c": 2.507, "along c": 2.416}}, "structure": {"cell": {"a": 10.277, "c": 6.118}, "sites": [["La", "6c", 0.1377, 0.3752, 0], ["Zn", "2a", 0, 0, 0.0635], ["Al", "2b", "1/3", "2/3", 0.4189], ["S", "2b", "1/3", "2/3", 0.7827], ["S", "6c", 0.0927, 0.2486, 0.5334], ["S", "6c", 0.1037, 0.5831, 0.2723]], "relaxed_in": "r²SCAN", "starting_structure": "a calculated one from the Materials Project"}, "ground_state": {"method": "r²SCAN", "program": "dft", "energy_above_hull_meV_per_atom": 7, "magnetic_order": "none"}, "notes_on_the_results": {"notes": ["The electrons' response keeps r²SCAN's own gap, which is about 2.7 eV on its k-mesh, though a mesh can miss the band edges. The cell is clamped, as above its acoustic resonances, so the part that a piezoelectric strain adds is left out.", "An assumed error of 0.06 eV/Å² in the force constants could change the largest r by about 0.10 pm/V.", "The product n³r is largest for about the same light and field as r.", "The ratio of n³r to the clamped permittivity along the field is largest for about the same light and field as r.", "The remaining notes are on the crystal's structure and ground state.", "The crystal's relaxation moved far from the starting structure."]}, "run_times": {"this_property": ["r²SCAN DFPT Raman tensors and χ⁽²⁾ with their ground state (24 atoms, 36 k-points, further k-points of its own for the field's response): 4.3 min on 16 vCPUs (AMD EPYC).", "r²SCAN DFPT Γ-point phonons, permittivity and Born charges with their ground state (24 atoms, 45 k-points, further k-points of its own for the field's response): 2.3 min on 16 vCPUs (AMD EPYC).", "Together these used 1.8 vCPU-hours."]}}